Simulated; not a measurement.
{"formula": "Rb2ZrIBr5", "space_group": "I4mm", "property": "Bader charges", "method": {"name": "r²SCAN+rVV10, with Bader's analysis of the density", "program": "our DFT code", "known_error": "In our tests on over 100 crystals, our DFT code's and VASP's mean charges of an element differed by 0.01 e in the median, and by about 0.3 e at most, in perchlorates, where our DFT code's match a calculation with all the electrons."}, "notes": ["A Bader charge is not an oxidation state: in a salt it's usually smaller, and in an alloy it also counts how the atoms share the space.", "Our own script averages the atoms' charges, and gives any maximum of the density on a bond between two like atoms of a non-metal or metalloid to those atoms.", "The values leave out spin–orbit coupling.", "The remaining notes are on the crystal's structure and ground state.", "The gap of a halide in r²SCAN+rVV10 is typically 25 to 35% too narrow, by our tests.", "With spin–orbit coupling a gap in r²SCAN+rVV10 is usually too narrow, so it needn't be nearer the real one than the gap without."], "values": {"mean_charges_e": {"Rb": 0.87, "Zr": 2.24, "I": -0.63, "Br": -0.67}, "mean_basin_volumes_Å3": {"Rb": 29.9, "Zr": 12.7, "I": 46.1, "Br": 38.9}}, "structure": {"cell": {"a": 7.556, "c": 10.971}, "sites": [["Rb", "4b", 0, 0.5, 0], ["Zr", "2a", 0, 0, 0.247], ["I", "2a", 0, 0, 0.5095], ["Br", "2a", 0, 0, 0.0074], ["Br", "8c", 0.2452, 0.2452, 0.2531]], "relaxed_in": "r²SCAN+rVV10", "starting_structure": "a calculated one from the Alexandria database"}, "ground_state": {"method": "r²SCAN+rVV10", "program": "our DFT code", "energy_above_hull_meV_per_atom": 8, "magnetic_order": "none"}, "run_times": {"this_property": ["Our DFT code, r²SCAN+rVV10 single point with Bader charges (9 atoms, 5×5×5 k-mesh): 17 s on 4 vCPUs (AMD EPYC)."]}}